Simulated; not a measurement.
{"film": "amorphous Ga–Zn oxide (Ga:Zn = 1:1)", "defect": "one H in an oxygen vacancy", "method": "Plane-wave PAW DFT in VASP 6.6.1, with the potentials In_d, Ga_d_GW, Zn, O and H, at 450 eV, in a periodic amorphous cell of about 72 metal atoms, made self-consistent at the one k-point (¼, ¼, ¼). Each run begins with a rough one in PBEsol, which in a charged cell gives a BRMIX warning, as it starts from neutral atoms. Every run is a single point at a structure that r²SCAN relaxed in our DFT code, in a cell that a learned potential had quenched. A defect's structure is a minimum from a search about one site. It needn't be the lowest there, nor its charge the stable one. The cell has one defect for about 100 O, and a uniform background cancels any charge. Its O are matched to the perfect film's by the least movement, which also names any vacant site, and a distance from the defect is from the nearest of that site and its H. r²SCAN and LAK are meta-GGAs, and HSE06 is a screened hybrid. A quadrupole coupling, as NMR sees it, is C_Q = eQV_zz/h, where V_zz is the largest principal value in size of the electric field gradient at the nucleus, with the atoms at rest and no spin. η is that tensor's asymmetry, from 0 to 1, and near 1 the sign of C_Q means little. Q is 2.85783 for ²H, −25.58 for ¹⁷O, 772 for ¹¹⁵In, 107 for ⁷¹Ga and 122 for ⁶⁷Zn, in mb (Pyykkö, Mol. Phys. 116, 1328, 2018), the last good to 8%. The cores are frozen, so their polarisation is left out. The atoms described are any H, any hydroxyl's O, the nearest metal to any H on metal and, where electrons are trapped, the nearby metal or pair of metals whose spheres gain most s electrons in r²SCAN. Beside an H, those must also match the metals that hold the electrons in our DFT code. If that leaves no O or no metal, the most changed one is added, which is that within 4 Å whose 1s level the defect moves most, up or down. In, Ga and Zn count as bonded to O within 2.65, 2.35 and 2.5 Å, and to H within 2.45, 2.2 and 2.25, and H to O within 1.3.", "film's_making": "The film is modelled by 8 cubic, periodic and stoichiometric cells of 162 atoms, with no surface and no hydrogen of their own. A learned potential cooled each from a melt, at 10 K/ps from 1,900 to 700 K, at no pressure. r²SCAN relaxed the cells to zero pressure, though a cube keeps a shear stress of about 1 GPa, and aged them: it put a vacancy (neutral, and +2) or a proton at each O, or a hydride beside each metal atom, relaxed, undid that and relaxed again, and kept any form that was over 0.04 eV lower with no O–O or metal–metal bond. A wider search can still find lower ones. A sputtered or ALD film isn't made so, and its structure may differ.", "known_errors": "Against PySCF's r²SCAN with all electrons in 11 small molecules, the gradients at In, Ga and Zn were on average 10 to 12% too small with the usual potentials, and 2 to 4% with semicore ones, which free the next s and p shells. With either they were about 4% too small at O, and 3% too large at H. In four cells of amorphous InGaZnO₄, semicore potentials raised In's by 10%, Ga's by 9% and Zn's by 4%. No value here is corrected for that. In five defects' cells with the usual potentials, a cutoff of 600 eV or four k-points moved an element's in r²SCAN by under 1% on average. No larger cell was tried, and no second code has repeated a film.", "lab_check": "Against seven measured couplings of Zn, Ga and O in crystalline oxides and hydroxides, r²SCAN's median miss was 20%, which misses our bar of 15%, LAK's 20% and HSE06's 18%. r²SCAN's were 20 to 26% too small at three Ga, 43% at the one Zn, and up to 17% too large at three O. With semicore potentials, which we tried afterwards, its median miss was 18%. We found none at In or H, or in a film.", "series": "Quadrupole couplings: single H atoms in oxygen vacancies in amorphous Ga–Zn oxide (Ga:Zn = 1:1)", "cell": {"name": "cell 6, site 89", "atoms_with_no_defect": "Ga36 Zn36 O90", "side_Å": 12.66, "film's_density_g/cm³": 5.17}, "charge": "−1", "hydrogen_is": "H on metal", "metals_about_the_vacant_site_in_the_perfect_film": "Ga2Zn", "atoms_within_4_Å_of_the_defect_or_described_below,_by_their_numbers_in_this_cell,_xyz_in_Å": "the vacant site: 0.07 0.32 0.14; H 161: 0.00 0.00 0.00; Ga 6: 0.46 -1.52 0.12; Zn 45: 0.06 1.50 -1.58; Ga 13: 0.34 2.92 0.43; O 128: 2.85 -0.02 0.20; O 136: -0.99 -2.62 0.16; O 100: 1.56 -2.01 -1.29; Zn 37: -2.49 -1.43 0.12; O 114: 1.36 -1.97 1.79; Zn 39: -1.56 1.17 2.54; O 79: -0.31 0.22 -3.01; O 157: -2.42 -0.46 1.84; Ga 15: 2.68 -0.57 -1.58; O 103: 2.01 0.99 -2.30; O 116: -1.00 2.90 1.71; O 139: -2.78 -0.40 -1.59; O 147: 1.87 2.61 1.59; O 135: -0.17 0.16 3.43; Ga 22: 3.21 1.75 0.64; Ga 30: -1.66 -0.96 -2.98; O 92: -1.76 2.42 -2.08; Ga 12: 0.31 -1.57 3.33; Zn 67: 3.17 -1.09 1.98; Ga 32: -3.25 1.39 -1.80", "about_this_form": ["Its H is bonded as at charge +1, and metals nearby trap the two further electrons. Except in Ga-rich films with no In, such forms nearly always lie over their site's form at +1 in HSE06, even with the Fermi level at the conduction edge."], "nuclei": [{"nucleus": "²H of atom 161", "is": "an H on metal", "neighbours_(and_how_many_O_each_metal_has)": "Ga at 1.59 Å (3 O), Zn at 2.18 Å (3 O); nearest O at 2.81 and 2.85 Å", "C_Q_MHz": {"r²SCAN": 0.07, "LAK": 0.073, "HSE06": 0.071}, "η": {"r²SCAN": 0.08, "LAK": 0.08, "HSE06": 0.09}}, {"nucleus": "¹⁷O of atom 135", "is": "the most changed O within 4 Å", "neighbours_(and_how_many_O_each_metal_has)": "Ga at 1.80 Å (4 O), Zn at 1.93 Å (4 O), Zn at 1.93 Å (4 O)", "from_the_defect_Å": 3.3, "in_the_perfect_film": "Ga at 1.84 Å (4 O), Ga at 1.90 Å (4 O), Zn at 1.99 Å (4 O)", "moved_from_there_Å": 0.33, "in_the_perfect_film_in_r²SCAN": {"C_Q_MHz": 5.25, "η": 0.47}, "C_Q_MHz": {"r²SCAN": -5.15, "LAK": -4.85, "HSE06": -5.34}, "η": {"r²SCAN": 0.67, "LAK": 0.62, "HSE06": 0.68}}, {"nucleus": "⁷¹Ga of atom 6", "is": "the nearest metal to an H on metal", "neighbours": "O at 1.82, 1.86 and 1.95 Å; H at 1.59 Å; nearest metal Zn at 2.95 Å", "from_the_defect_Å": 1.59, "in_the_perfect_film": "O at 1.80, 1.83, 1.88 and 1.92 Å; nearest metal Ga at 2.93 Å", "moved_from_there_Å": 0.09, "in_the_perfect_film_in_r²SCAN": {"C_Q_MHz": -14.3, "η": 0.83}, "C_Q_MHz": {"r²SCAN": 19.7, "LAK": 19.6, "HSE06": 20.3}, "η": {"r²SCAN": 0.62, "LAK": 0.63, "HSE06": 0.61}}, {"nucleus": "⁷¹Ga of atom 13", "is": "a metal with a share of the trapped electrons", "neighbours": "O at 1.85, 1.96 and 2.31 Å; nearest metal Zn at 2.47 Å", "from_the_defect_Å": 2.63, "in_the_perfect_film": "O at 1.81, 1.83, 1.89 and 1.90 Å; nearest metal Zn at 2.98 Å", "moved_from_there_Å": 2.06, "s_electrons_gained_in_r²SCAN": 0.2, "in_the_perfect_film_in_r²SCAN": {"C_Q_MHz": -14.8, "η": 0.57}, "C_Q_MHz": {"r²SCAN": -39.1, "LAK": -40.8, "HSE06": -40.5}, "η": {"r²SCAN": 0.86, "LAK": 0.83, "HSE06": 0.84}}, {"nucleus": "⁶⁷Zn of atom 45", "is": "a metal with a share of the trapped electrons", "neighbours": "O at 1.95, 2.09 and 2.14 Å; H at 2.18 Å; nearest metal Ga at 2.47 Å", "from_the_defect_Å": 2.08, "in_the_perfect_film": "O at 1.92, 1.99, 1.99 and 2.03 Å; nearest metal Zn at 2.98 Å", "moved_from_there_Å": 0.31, "s_electrons_gained_in_r²SCAN": 0.06, "in_the_perfect_film_in_r²SCAN": {"C_Q_MHz": 24.6, "η": 0.19}, "C_Q_MHz": {"r²SCAN": 38.7, "LAK": 39.8, "HSE06": 39.3}, "η": {"r²SCAN": 0.66, "LAK": 0.68, "HSE06": 0.7}}], "other_atoms_within_4_Å": {"columns": "the atom (and its neighbours), its distance from the defect in Å, C_Q in MHz in the perfect film in r²SCAN, the same here in r²SCAN, LAK and HSE06, and η here in r²SCAN", "rows": ["O 128 (Ga2Zn) 2.80 5.03 4.97 4.72 5.06 0.50", "O 136 (GaZn2) 2.81 4.19 4.02 3.80 4.16 0.45", "O 100 (Ga2Zn) 2.85 4.82 4.48 4.14 4.70 0.25", "Zn 37 (4 O) 2.87 -17.0 -17.8 -17.9 -18.5 0.60", "O 114 (Ga2Zn2) 2.99 2.59 2.39 2.31 2.49 0.96", "Zn 39 (4 O, was 5 O) 3.02 13.2 35.2 36.0 35.6 0.25", "O 79 (GaZn2) 3.03 5.24 5.71 5.39 5.86 0.60", "O 157 (Zn4) 3.07 -3.38 -2.47 -2.38 -2.51 0.78", "Ga 15 (4 O) 3.16 13.1 17.8 17.7 18.4 0.26", "O 103 (Ga2Zn) 3.19 5.18 4.66 4.46 4.79 0.33", "O 116 (GaZn3) 3.20 -4.25 -2.24 -2.09 -2.34 0.65", "O 139 (Ga2Zn) 3.23 4.54 4.57 4.30 4.74 0.59", "O 147 (Ga3) 3.25 5.98 4.96 4.54 5.19 0.33", "Ga 22 (4 O) 3.49 -17.3 16.8 16.8 17.4 0.79", "Ga 30 (4 O) 3.54 -11.4 -12.4 -12.5 -13.0 0.98", "O 92 (Ga2Zn) 3.55 5.93 5.13 4.77 5.30 0.57", "Ga 12 (4 O) 3.69 12.2 -15.6 -15.6 -16.3 0.52", "Zn 67 (4 O) 3.87 35.1 32.8 33.5 32.9 0.08", "Ga 32 (4 O) 3.97 -4.2 6.8 6.8 7.2 0.60"]}, "run_times": ["r²SCAN ground state, with core levels and field gradients, in VASP, 2 runs (162 atoms): 460 to 529 s each on 16 vCPUs (AMD EPYC, Intel Xeon).", "LAK ground state, with core levels and field gradients, in VASP (162 atoms): 648 s on 16 vCPUs (AMD EPYC).", "HSE06 ground state, with core levels and field gradients, in VASP (162 atoms): 4,255 s on 16 vCPUs (AMD EPYC)."]}